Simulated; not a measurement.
{"formula": "Y2MgSe4", "space_group": "Pnma", "property": "Bader charges", "method": {"name": "r²SCAN+rVV10, with Bader's analysis of the density", "program": "our DFT code", "known_error": "In our tests on over 100 crystals, our DFT code's and VASP's mean charges of an element differed by 0.01 e in the median, and by about 0.3 e at most, in perchlorates, where our DFT code's match a calculation with all the electrons."}, "notes": ["A Bader charge is not an oxidation state: in a salt it's usually smaller, and in an alloy it also counts how the atoms share the space.", "Our own script averages the atoms' charges, and gives any maximum of the density on a bond between two like atoms of a non-metal or metalloid to those atoms.", "The remaining notes are on the crystal's structure and ground state.", "The gap in r²SCAN+rVV10 is typically 20 to 30% too narrow, by our tests."], "caution": "The crystal's structure or ground state is in some doubt; see the notes after the results.", "structure": {"cell": {"a": 14.013, "b": 8.168, "c": 6.794}, "sites": [["Y", "4a", 0, 0, 0], ["Y", "4c", 0.2339, 0.25, 0.4944], ["Mg", "4c", 0.4054, 0.25, 0.9145], ["Se", "4c", 0.0726, 0.25, 0.7466], ["Se", "4c", 0.4103, 0.25, 0.2828], ["Se", "8d", 0.1708, 0.5056, 0.2345]], "relaxed_in": "r²SCAN+rVV10", "starting_structure": "a calculated one from the Alexandria database"}, "values": {"mean_charges_e": {"Y": 2.0, "Mg": 1.65, "Se": -1.41}, "mean_basin_volumes_Å3": {"Y": 15.3, "Mg": 6.8, "Se": 39.3}}, "ground_state": {"method": "r²SCAN+rVV10", "program": "our DFT code", "energy_above_hull_meV_per_atom": 26, "magnetic_order": "none"}, "notes_on_the_results": {"notes": ["The remaining notes are on the crystal's structure and ground state.", "Another structure of this formula, one from the Materials Project in space group Fd-3m, lies 19 meV per atom below the crystal."]}, "run_times": {"this_property": ["Our DFT code, r²SCAN+rVV10 single point with Bader charges (28 atoms, 48 k-points): 49 s on 16 vCPUs (Intel Xeon)."]}}